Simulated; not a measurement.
{"formula": "MnPdSb6", "space_group": "C2/m", "property": "plasma frequency and Fermi velocity", "method": {"name": "r²SCAN+rVV10", "program": "The DFT code and BoltzTraP2 26.3.1", "known_error": "In our tests on 28 metals, its plasma frequencies missed the measured ones by 13% in the median and were mostly too high, most of all in the magnets Fe and FeSn, at 1.7 and 2.6 times the measured."}, "notes": ["BoltzTraP2 interpolated the bands from 6002 irreducible k-points. The sums over the Fermi surface are at 300 K, without spin–orbit coupling. The plasma frequency is Drude's, unscreened. All electrons are taken to have one mean free path λ, which isn't calculated. Correlations that make electrons heavier are left out.", "These are the figures of the magnetic order that is given, and can change much with that order.", "The remaining notes are on the crystal's structure and ground state.", "r²SCAN+rVV10 can give a metal moments that are too large, or that the real one lacks, and can choose the wrong order."], "values": {"plasma_frequency_eV": 3.08, "rms_fermi_velocity_1e5_m_per_s": 4.69, "resistivity_times_mean_free_path_1e-16_ohm_m2": 26.5, "lowest_plasma_frequency_eV": 3.02, "highest_plasma_frequency_eV": 3.12, "resistivity_times_mean_free_path_along_best_axis_1e-16_ohm_m2": 25.9, "resistivity_times_mean_free_path_along_worst_axis_1e-16_ohm_m2": 27.7}, "structure": {"cell": {"a": 13.408, "b": 9.444, "c": 9.452, "beta": 135.24}, "sites": [["Mn", "4e", 0.25, 0.25, 0], ["Pd", "4f", 0.25, 0.25, 0.5], ["Sb", "4i", 0.1561, 0, 0.308], ["Sb", "4i", 0.157, 0, 0.0027], ["Sb", "8j", 0.0013, 0.3469, 0.8449], ["Sb", "8j", 0.1531, 0.1565, 0.6535]], "relaxed_in": "r²SCAN+rVV10", "starting_structure": "a calculated one from the Alexandria database"}, "ground_state": {"method": "r²SCAN+rVV10", "program": "dft", "energy_above_hull_meV_per_atom": 33, "magnetic_order": "antiferromagnetic"}, "notes_on_the_results": {"notes": ["The plasma frequency is 3.12 eV along b, 3.10 at 18° from a and 3.02 at 18° from the normal to the ab plane, with a root mean square of 3.08. On their own k-mesh, these sums have 0.43 states per eV and atom at the Fermi level.", "The resistivity times λ is 25.9 × 10⁻¹⁶ Ω m² along b, 26.0 at 11° from a and 27.7 at 11° from the normal to the ab plane, with a harmonic mean of 26.5."]}, "run_times": {"this_property": ["r²SCAN+rVV10 single point with band energies, 23 runs (16 atoms, 6×6×6 k-mesh, spin-polarised): from 70 s (bands at 98 k-points) to 3.1 min (bands at 545 k-points) on 16 vCPUs (AMD EPYC), summing to 59 min.", "BoltzTraP2, band interpolation and Boltzmann transport, 4 runs (16 atoms, 12 bands): from 3 s (98 irreducible k-points) to 16 s (2,004 irreducible k-points) on 4 vCPUs (Intel Xeon), summing to 29 s.", "BoltzTraP2, band interpolation and Boltzmann transport (16 atoms, 12 bands, 6,002 irreducible k-points): 76 s on 32 vCPUs (Intel Xeon).", "Together these used 16 vCPU-hours."]}}